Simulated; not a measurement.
{"fragment": "SiHN(CH3)2", "formula": "SiC2H7N", "face": "hexagonal MoSi₂(10-11)", "about": "Part of a network of reactions for the thermal atomic layer deposition of MoSi2 on itself. The slab was cut from the crystal at rev-vdW-DF2's lattice (a = 4.612, c = 6.600 Å), and is 6.8 Å thick, with its lowest 45% of atoms held and Si outermost. In rev-vdW-DF2 it had the lowest surface energy, by only 0.7%, of 24 endings of 6 low-index faces that aren't polar, each in its smallest cell, at chemical potentials midway between those of the film's equilibria with its two neighbouring solids. In rev-vdW-DF2's tests of this slab with Cl, CO and an adatom, a finer k-mesh than the energies' moved an energy of adsorption by up to 0.02 eV (1.5%), a wider cell (where the site was the same) by 0.02 eV (1.3%), and more held layers by 0.03 eV (2.0%), where the percentages are of those energies' mean size. The solid MoSi2 of a cycle's reactions is the usual form, against which this one's static energy is +0.028 eV an atom in rev-vdW-DF2. The film is taken to be this form of the crystal, though it may grow in another, or be amorphous.", "method": "Plane-wave PAW DFT. rev-vdW-DF2 made the structures and vibrations, from starts that learned potentials proposed, and r²SCAN+rVV10, optB88-vdW and RPBE are single points on those structures. optB88-vdW is close kin to rev-vdW-DF2, so their agreement shows little, and RPBE has no dispersion, so it binds large fragments too weakly. A star marks what is adsorbed. Each fragment is alone in its cell on a clean face, where a film that grows is crowded and rough. Energies are electronic, with no zero-point energy unless they say so. The slab is Mo18Si42, with its lowest 27 atoms held, in a cell of 1.07 nm² by 25 Å, with a dipole correction. Its k-mesh is 2×2 shifted for structures and 3×3 for energies, which are extrapolated from a Gaussian smearing of 0.2 eV. Each energy had a search for lower electronic states. rev-vdW-DF2's also tested for a magnet, and the other methods have spin only where it found one. Free molecules and solids were relaxed in rev-vdW-DF2 too, in cells and meshes of their own, and each method has one cutoff for them and the slab. Atoms count as bonded within 1.22 times the sum of their covalent radii plus 0.1 Å, and hollows of different stacking aren't told apart. Wavenumbers are with the slab held still, so by the reduced mass the stretch of a bond to one of its atoms is too low, by up to about half where that atom is much the lighter.", "search": "The learned potential PET-MAD relaxed 112 starts, which were made by docking it at random sites. It then tried 64 changes to the lowest. Another learned potential relaxed 144 more starts. DFT relaxed 3 of the proposed structures.", "known_errors": ["Against 9 binding energies of H, O and small molecules on Ru, Rh and Ir, derived from measurements, the mean absolute error was 0.33 eV (29% of the mean size) in rev-vdW-DF2, 0.49 (43%) in r²SCAN+rVV10, 0.33 (29%) in optB88-vdW and 0.29 (25%) in RPBE. In rev-vdW-DF2, all of them were too strong. RPBE's error is mostly that of NH₃ and two alkanes, which it binds too weakly or not at all. In rev-vdW-DF2, 7 differences between them of over 0.2 eV (0.61 on average) were 25% off, and 100% had the right sign. So rev-vdW-DF2 missed our pass mark (0.2 eV and 25%, with differences under 50% off and 85% right in sign). Trends between faces are barely tested. No measured case had a halogen, a precursor or a large ligand, or was on Mo or a compound.", "A random 75 early fragments were searched again, about three times as hard and from another seed. In rev-vdW-DF2 that found a state over 0.1 eV lower (3% of a mean formation energy) in 6 of them, by at most 0.8 eV. The larger ones among them had had about 50 to 65 starts on PET-MAD, where later ones have 112."], "first_starts_that_became_something_else_on_PET-MAD": {"SiN(CH3)2* + H*": 8}, "formation_energy_eV": {"reaction": "2 CH4(g) + NH3(g) + SiH4(g) → SiHN(CH3)2* + 4 H2(g)", "rev-vdW-DF2": -0.04, "r²SCAN+rVV10": 0.12, "optB88-vdW": 0.1, "RPBE": 1.54, "range": "1.58 eV, 351% of their mean size (0.16 eV without RPBE)", "signs": "differ"}, "in_rev-vdW-DF2": {"bonded": "N to 1 Si; Si to 2 Mo and 3 Si", "bonds_to_the_slab_Å": {"N5–Si(s)": [1.94], "Si10–Mo(s)": [2.58, 2.61], "Si10–Si(s)": [2.65, 2.69, 2.83]}, "own_bonds_Å": {"C1–N5": 1.49, "N5–C6": 1.49, "N5–Si10": 1.99, "Si10–H11": 1.5}, "bader_charge_e": -0.35, "bader_charges_e": {"C1": 0.28, "N5": -1.47, "C6": 0.27, "Si10": 1.05}, "work_function_eV": {"clean": 5.07, "with_it": 4.24}, "d_band_centre_of_the_bonded_atoms_when_clean_eV": -0.19, "largest_move_of_a_slab_atom_Å": 0.21, "poses_and_their_eV_above_it_on_the_structures_mesh": [["N to 1 Si; Si to 2 Mo and 3 Si", 0.0], ["N to 1 Si; Si to 1 Mo and 2 Si", 0.1], ["Si to 1 Mo and 1 Si", 0.46]], "structure_Å": "C1 0.00 0.00 2.26; H2 -0.17 -1.02 2.65; H3 -0.89 0.31 1.71; H4 0.17 0.69 3.11; N5 1.19 -0.01 1.38; C6 2.30 -0.58 2.19; H7 2.44 0.04 3.09; H8 3.24 -0.59 1.62; H9 2.06 -1.61 2.48; Si10 1.94 1.65 0.57; H11 2.57 2.10 1.86; Si(s) 0.92 -0.62 -0.44; Mo(s) 3.05 0.75 -1.58; Mo(s) 1.67 3.56 -1.19; Si(s) 4.13 3.02 -0.59; Si(s) -0.58 2.22 -0.03"}, "run_times": ["a search for a fragment's poses with the learned potential PET-MAD (71 atoms): 404 s on 16 vCPUs (AMD EPYC).", "relaxations with a learned potential, and not DFT (71 atoms): 26 s on one shared H100.", "rev-vdW-DF2 relaxation of a slab, 4 runs (60 to 71 atoms): 35 to 316 s each on 16 vCPUs (AMD EPYC, Intel Xeon).", "rev-vdW-DF2 single point on a slab, with a search for lower electronic states, 4 runs (60 to 71 atoms): 21 to 296 s each on 16 vCPUs (AMD EPYC, Intel Xeon).", "r²SCAN+rVV10 single point on a slab, with a search for lower electronic states, 2 runs (60 to 71 atoms): 94 to 214 s each on 16 vCPUs (Intel Xeon).", "optB88-vdW single point on a slab, with a search for lower electronic states, 2 runs (60 to 71 atoms): 35 to 38 s each on 16 vCPUs (AMD EPYC, Intel Xeon).", "RPBE single point on a slab, with a search for lower electronic states, 2 runs (60 to 71 atoms): 33 to 45 s each on 16 vCPUs (Intel Xeon).", "rev-vdW-DF2 force constants of an adsorbate by finite differences in the DFT code, 2 runs (71 atoms): 278 to 690 s each on 16 vCPUs (AMD EPYC, Intel Xeon)."]}